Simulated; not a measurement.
{"molecule": "VO(NH2)3", "what": "How triamidooxovanadium ionises, takes up an electron and breaks into ions, in the gas", "formula": "H6N3OV", "ligands": {"NH2": "amido"}, "about": "Each species is calculated as one molecule in vacuum, in its lowest form found. Molecules are chosen to fill series, and some have never been made.", "series": ["The ions of MO(NH2)3, in the gas", "The ions of V(O)X3, in the gas", "The ions of VO(NH2)ₙ, in the gas", "Ions by the loss of O from MO(NH2)3, in the gas", "Ions by the loss of O from V(O)X3, in the gas", "Ions by the loss of O from VO(NH2)ₙ, in the gas", "Ions by the loss of NH2 from MO(NH2)3, in the gas", "Ions by the loss of X from V(O)X3, in the gas", "Ions by the loss of NH2 from VO(NH2)ₙ, in the gas"], "method": {"program": "PySCF 2.15.1, with density fitting. Our own code converges most of its orbitals, by direct minimisation, moves the atoms, and does some of its sums in a faster order.", "structures": "Relaxed in ωB97X-D3(BJ) and def2-TZVP (def2-SVP on C and H past 12 atoms), with core potentials beyond Kr, and with diffuse s and p functions for an anion. Differences of its forces gave the harmonic vibrations. Hirshfeld's charges and spins rest on spherical, spin-restricted Hartree–Fock atoms in their ground configurations, with fractional fillings.", "search": "A neutral's shapes, conformers and spins were searched with the learned potential OrbMol-v2, and then with DFT. Each ion was relaxed in its likely spins, first in def2-SVP, from the neutral's structure, from forms that the potential proposed and, with up to 8 atoms, from stretched and bent ones. It's the lowest form that any start reached, even if its bonds changed. Other isomers weren't searched for, and may lie lower.", "energies": "Differences of single points on those structures, with all electrons and scalar relativity (X2C), in x2c-TZVPPall with diffuse s, p and d functions (on H, x2c-TZVPall with a diffuse s). Each electronic state is the lowest found in ωB97X-D3(BJ), and the other methods start from it. Open shells are unrestricted, and so is a singlet where that was found to lower it. The main method is ωB97M-V, whose VV10 term is added after convergence, and B2GP-PLYP is a double hybrid. Each species has the spin that is lowest in ωB97M-V, unless all three other functionals put another lower. PBE0, and r²SCAN more so, tend to spread a hole or an extra electron too widely, which makes such ions too stable. An anion counts only if it holds its electron, in ωB97M-V and at its own structure, since the energy of one that doesn't depends on the basis.", "CCSD(T)": "On BHandHLYP's determinant of the same state, in x2c-QZVPPall with diffuse s to f functions (on H, x2c-TZVPPall with diffuse s and p). The empty orbitals are cut to the natural ones with fillings over about 10⁻⁴, and MP2 adds the rest. The valence is correlated, with the outer core of groups 1 to 12 and the filled d shell of groups 13 and 14. It isn't extrapolated to a complete basis.", "shared_terms": "Every method's value includes the same spin–orbit shift, from two-component X2C with Boettger's screening, in a split-valence basis, with 30% exact and 70% non-collinear Slater exchange, whose spin part is scaled where a transition metal's spin would otherwise change. In tests that scaling itself lowered a state by up to 0.14 eV (2% of an ionisation energy), and which states had it isn't recorded. The shift can also miss much of a degenerate level's lowering, which matters most in small radicals of heavy metals. Adiabatic values and thresholds are for 0 K, with the same unscaled zero-point energies. Vertical ones have none. An affinity is positive where the anion lies below the neutral.", "neutrals_whose_search_was_refined_in_PBE0-D3(BJ)_in_dft": ["VO(NH2)3", "V(NH2)3", "VO(NH2)2", "NH2"]}, "checks_against_measurements": ["On 24 measured vertical ionisation energies of transition metals' compounds (d⁰ and d¹⁰ halides and oxides, metallocenes and two carbonyls), ωB97M-V is off by a mean of 0.22 eV (2.3%), which passes the limit of 5% that was set beforehand, as do its trends. It had no case like this one, so this counts as unchecked.", "On 23 measured adiabatic ionisation energies of transition metals' compounds (small oxides, carbonyls, Cp compounds and three monofluorides), ωB97M-V is off by a mean of 0.22 eV (2.9%), which passes the limit of 5% that was set beforehand, as do its trends. It had no case like this one, so this counts as unchecked.", "On 36 measured adiabatic electron affinities of transition metals' compounds (mostly oxides and carbonyls, with only two halides), ωB97M-V is off by a mean of 0.20 eV (9.8%), which passes the limit of 12% that was set beforehand, as do its trends. It had no case like this one, so this counts as unchecked.", "On 14 measured vertical detachment energies (two thirds of them of metal halides' closed-shell anions), ωB97M-V is off by a mean of 0.13 eV (2.7%), but that is too few to judge. It gave no value for 1 more. Its mean signed error is -2.0%, and its largest is 0.22 eV. Its differences between related molecules are 17% off, and 5 of the 5 that are clearly not zero have the right sign. The other methods' mean errors are PBE0-D3(BJ) 11.1% on 14, r²SCAN-D4 15.0% on 14, B2GP-PLYP-D3(BJ) 5.4% on 14, CCSD(T) 1.2% on 14.", "On 16 measured thresholds of dissociative ionisation (of halomethanes, three hydrides and three carbonyls), ωB97M-V is off by a mean of 0.25 eV (2.1%), which passes the limit of 3% that was set beforehand, as do its trends. It had no case like this one, so this counts as unchecked.", "Vertical affinities and the other thresholds have no check of their own."], "check_of_the_search": "120 of these molecules, of up to 25 atoms, were drawn at random and calculated again from other starts, with twice the search. Of 63 main-group ones, 59 kept their ionisation energies and adiabatic affinity within 0.05 eV (about 0.5% of an ionisation energy), and in 1 a value changed by over 0.2 eV or only one search found the ion. Of 57 with a transition metal, 54 kept their ionisation energies and adiabatic affinity within 0.05 eV (about 0.5% of an ionisation energy), and in none a value changed by over 0.2 eV or only one search found the ion.", "check_in_a_second_code": "Psi4 1.11 repeated ωB97M-V's single points for 56 small molecules drawn at random, from its own first guess and with no search for the electronic state. Of 99 adiabatic ionisation energies and affinities, 88 agree within 0.02 eV (about 0.2% of an ionisation energy, or 1% of an affinity), and 9 differ by over 0.1 eV. In 8 of those Psi4's total energies are the higher, as they would be if it stopped in a higher state. The median difference is 0.3 meV. ", "doubts": ["Some of these results are doubtful; see the notes after them."], "ionisation": {"vertical_ionisation_energy": {"eV": {"ωB97M-V": 8.93, "PBE0-D3(BJ)": 8.66, "r²SCAN-D4": 8.5, "B2GP-PLYP-D3(BJ)": 9.18, "CCSD(T)": 8.88}, "agreement": "They agree on its sign, and span 0.68 eV (8% of ωB97M-V's).", "of_which_eV": {"spin–orbit": 0.0}}, "adiabatic_ionisation_energy": {"eV": {"ωB97M-V": 8.52, "PBE0-D3(BJ)": 8.34, "r²SCAN-D4": 8.23, "B2GP-PLYP-D3(BJ)": 8.65, "CCSD(T)": 8.49}, "agreement": "They agree on its sign, and span 0.42 eV (5% of ωB97M-V's).", "of_which_eV": {"zero-point": 0.0, "spin–orbit": 0.0}}, "the_ion's_relaxation_from_the_neutral's_structure_in_ωB97M-V_eV": -0.41, "the_orbital_that_is_emptied_in_ωB97M-V": {"percent_on": {"N 2p": 96}, "rms_radius_Å": 2.0, "without_that_electron_it_is_a": "doublet"}}, "attachment": {"vertical_electron_affinity": {"eV": {"ωB97M-V": 0.17, "PBE0-D3(BJ)": 0.01, "r²SCAN-D4": -0.07, "B2GP-PLYP-D3(BJ)": -0.61, "CCSD(T)": -0.24}, "agreement": "They disagree on its sign, and span 0.78 eV (459% of ωB97M-V's).", "of_which_eV": {"spin–orbit": 0.01}}, "adiabatic_electron_affinity": {"eV": {"ωB97M-V": 1.23, "PBE0-D3(BJ)": 1.03, "r²SCAN-D4": 0.69, "B2GP-PLYP-D3(BJ)": 0.55, "CCSD(T)": 0.88}, "agreement": "They agree on its sign, and span 0.68 eV (55% of ωB97M-V's).", "of_which_eV": {"zero-point": 0.09, "spin–orbit": 0.0}}, "anion's_vertical_detachment_energy": {"eV": {"ωB97M-V": 2.08, "PBE0-D3(BJ)": 1.88, "r²SCAN-D4": 1.41, "B2GP-PLYP-D3(BJ)": 1.2, "CCSD(T)": 1.61}, "agreement": "They agree on its sign, and span 0.88 eV (42% of ωB97M-V's).", "of_which_eV": {"spin–orbit": 0.0}}, "the_ion's_relaxation_from_the_neutral's_structure_in_ωB97M-V_eV": -0.97, "the_extra_electron's_orbital_in_the_relaxed_anion_in_ωB97M-V": {"percent_on": {"V 3d": 81, "N 2p": 6, "O 2p": 4}, "rms_radius_Å": 1.2, "without_that_electron_it_is_a": "singlet"}}, "breaking": {"a_threshold_is": "The least energy that an electron has to bring, for two parts at rest in their lowest forms. An ion can appear later than that, since no barrier or rate of breaking is calculated, and attachment happens only at the molecule's resonances, which aren't calculated either. A negative threshold means that the step gives out energy. To break a bond into neutrals or an ion pair, an electron usually has to excite the molecule first, which can take several eV more than the energy given. Only the breaks that are listed were calculated, and another, such as one within a ligand or the loss of H2 or HX, may need less.", "breaks": [{"parts": [{"species": "V(NH2)3", "name": "triamidovanadium", "spins": {"V(NH2)3": "triplet", "V(NH2)3⁺": "doublet", "V(NH2)3⁻": "quartet"}, "in_ωB97M-V_eV": {"adiabatic ionisation energy": 7.03, "adiabatic electron affinity": 0.51}}, {"species": "O", "name": "oxygen atom", "spins": {"O": "triplet", "O⁺": "quartet", "O⁻": "doublet"}, "in_ωB97M-V_eV": {"adiabatic ionisation energy": 13.79, "adiabatic electron affinity": 1.47}}], "thresholds": [{"bond dissociation energy at 0 K": "VO(NH2)3 → V(NH2)3 + O", "eV": {"ωB97M-V": 5.9, "PBE0-D3(BJ)": 5.99, "r²SCAN-D4": 6.81, "B2GP-PLYP-D3(BJ)": 7.04, "CCSD(T)": 6.72}, "agreement": "They agree on its sign, and span 1.14 eV (19% of ωB97M-V's).", "of_which_eV": {"zero-point": -0.15, "spin–orbit": 0.0}}, {"dissociative ionisation": "e⁻ + VO(NH2)3 → V(NH2)3⁺ + O + 2 e⁻", "eV": {"ωB97M-V": 12.94, "PBE0-D3(BJ)": 12.89, "r²SCAN-D4": 13.42, "B2GP-PLYP-D3(BJ)": 13.74, "CCSD(T)": 13.51}, "agreement": "They agree on its sign, and span 0.85 eV (7% of ωB97M-V's).", "of_which_eV": {"zero-point": -0.09, "spin–orbit": 0.0}, "dissociation_energy_of_VO(NH2)3⁺_into_these_in_ωB97M-V_eV": 4.42}, {"dissociative ionisation": "e⁻ + VO(NH2)3 → V(NH2)3 + O⁺ + 2 e⁻", "eV": {"ωB97M-V": 19.69, "PBE0-D3(BJ)": 19.82, "r²SCAN-D4": 20.5, "B2GP-PLYP-D3(BJ)": 20.69, "CCSD(T)": 20.23}, "agreement": "They agree on its sign, and span 1.00 eV (5% of ωB97M-V's).", "of_which_eV": {"zero-point": -0.15, "spin–orbit": 0.0}, "dissociation_energy_of_VO(NH2)3⁺_into_these_in_ωB97M-V_eV": 11.17}, {"dissociative attachment": "e⁻ + VO(NH2)3 → V(NH2)3⁻ + O", "eV": {"ωB97M-V": 5.39, "PBE0-D3(BJ)": 5.55, "r²SCAN-D4": 6.5, "B2GP-PLYP-D3(BJ)": 6.57, "CCSD(T)": 6.25}, "agreement": "They agree on its sign, and span 1.18 eV (22% of ωB97M-V's).", "of_which_eV": {"zero-point": -0.24, "spin–orbit": 0.0}, "dissociation_energy_of_VO(NH2)3⁻_into_these_in_ωB97M-V_eV": 6.62}, {"dissociative attachment": "e⁻ + VO(NH2)3 → V(NH2)3 + O⁻", "eV": {"ωB97M-V": 4.43, "PBE0-D3(BJ)": 4.62, "r²SCAN-D4": 5.32, "B2GP-PLYP-D3(BJ)": 5.67, "CCSD(T)": 5.33}, "agreement": "They agree on its sign, and span 1.24 eV (28% of ωB97M-V's).", "of_which_eV": {"zero-point": -0.15, "spin–orbit": 0.0}, "dissociation_energy_of_VO(NH2)3⁻_into_these_in_ωB97M-V_eV": 5.67}, {"ion pair": "e⁻ + VO(NH2)3 → V(NH2)3⁺ + O⁻ + e⁻", "eV": {"ωB97M-V": 11.47, "PBE0-D3(BJ)": 11.52, "r²SCAN-D4": 11.93, "B2GP-PLYP-D3(BJ)": 12.37, "CCSD(T)": 12.12}, "agreement": "They agree on its sign, and span 0.90 eV (8% of ωB97M-V's).", "of_which_eV": {"zero-point": -0.09, "spin–orbit": 0.0}}]}, {"parts": [{"species": "VO(NH2)2", "name": "diamidooxovanadium", "spins": {"VO(NH2)2": "doublet", "VO(NH2)2⁺": "singlet", "VO(NH2)2⁻": "triplet"}, "in_ωB97M-V_eV": {"adiabatic ionisation energy": 8.02, "adiabatic electron affinity": 0.93}}, {"species": "NH2", "name": "amino radical", "spins": {"NH2": "doublet", "NH2⁺": "triplet", "NH2⁻": "singlet"}, "in_ωB97M-V_eV": {"adiabatic ionisation energy": 11.11, "adiabatic electron affinity": 0.67}}], "thresholds": [{"bond dissociation energy at 0 K": "VO(NH2)3 → VO(NH2)2 + NH2", "eV": {"ωB97M-V": 2.92, "PBE0-D3(BJ)": 2.97, "r²SCAN-D4": 3.21, "B2GP-PLYP-D3(BJ)": 3.46, "CCSD(T)": 3.31}, "agreement": "They agree on its sign, and span 0.54 eV (18% of ωB97M-V's).", "of_which_eV": {"zero-point": -0.19, "spin–orbit": 0.0}}, {"dissociative ionisation": "e⁻ + VO(NH2)3 → VO(NH2)2⁺ + NH2 + 2 e⁻", "eV": {"ωB97M-V": 10.93, "PBE0-D3(BJ)": 10.88, "r²SCAN-D4": 10.85, "B2GP-PLYP-D3(BJ)": 10.73, "CCSD(T)": 10.94}, "agreement": "They agree on its sign, and span 0.21 eV (2% of ωB97M-V's).", "of_which_eV": {"zero-point": -0.13, "spin–orbit": 0.0}, "dissociation_energy_of_VO(NH2)3⁺_into_these_in_ωB97M-V_eV": 2.42}, {"dissociative ionisation": "e⁻ + VO(NH2)3 → VO(NH2)2 + NH2⁺ + 2 e⁻", "eV": {"ωB97M-V": 14.02, "PBE0-D3(BJ)": 14.07, "r²SCAN-D4": 14.3, "B2GP-PLYP-D3(BJ)": 14.54, "CCSD(T)": 14.44}, "agreement": "They agree on its sign, and span 0.52 eV (4% of ωB97M-V's).", "of_which_eV": {"zero-point": -0.26, "spin–orbit": 0.0}, "dissociation_energy_of_VO(NH2)3⁺_into_these_in_ωB97M-V_eV": 5.51}, {"dissociative attachment": "e⁻ + VO(NH2)3 → VO(NH2)2⁻ + NH2", "eV": {"ωB97M-V": 1.99, "PBE0-D3(BJ)": 2.15, "r²SCAN-D4": 2.63, "B2GP-PLYP-D3(BJ)": 2.91, "CCSD(T)": 2.6}, "agreement": "They agree on its sign, and span 0.92 eV (46% of ωB97M-V's).", "of_which_eV": {"zero-point": -0.29, "spin–orbit": 0.0}, "dissociation_energy_of_VO(NH2)3⁻_into_these_in_ωB97M-V_eV": 3.22}, {"dissociative attachment": "e⁻ + VO(NH2)3 → VO(NH2)2 + NH2⁻", "eV": {"ωB97M-V": 2.24, "PBE0-D3(BJ)": 2.43, "r²SCAN-D4": 2.68, "B2GP-PLYP-D3(BJ)": 2.81, "CCSD(T)": 2.59}, "agreement": "They agree on its sign, and span 0.57 eV (25% of ωB97M-V's).", "of_which_eV": {"zero-point": -0.2, "spin–orbit": 0.0}, "dissociation_energy_of_VO(NH2)3⁻_into_these_in_ωB97M-V_eV": 3.48}, {"ion pair": "e⁻ + VO(NH2)3 → VO(NH2)2⁺ + NH2⁻ + e⁻", "eV": {"ωB97M-V": 10.26, "PBE0-D3(BJ)": 10.34, "r²SCAN-D4": 10.32, "B2GP-PLYP-D3(BJ)": 10.08, "CCSD(T)": 10.22}, "agreement": "They agree on its sign, and span 0.26 eV (3% of ωB97M-V's).", "of_which_eV": {"zero-point": -0.14, "spin–orbit": 0.0}}]}], "notes": ["In ωB97M-V the lowest dissociative ionisation here is e⁻ + VO(NH2)3 → VO(NH2)2⁺ + NH2 + 2 e⁻, at 10.93 eV. It's the lowest in the other methods too.", "In ωB97M-V the lowest dissociative attachment here is e⁻ + VO(NH2)3 → VO(NH2)2⁻ + NH2, at 1.99 eV. Another is lower in B2GP-PLYP-D3(BJ)."]}, "structures": [{"species": "VO(NH2)3", "spin": "singlet", "in_ωB97X-D3(BJ)": {"parts": [{"part": "V", "count": 1, "Hirshfeld_charge_e": 0.54}, {"part": "O", "count": 1, "distances_Å": {"V–O": 1.555}, "Hirshfeld_charge_e": -0.31}, {"part": "NH2", "count": 3, "distances_Å": {"V–N": 1.841}, "Hirshfeld_charge_e": -0.08}], "angles_degrees": {"N–V–N": [110], "N–V–O": [109]}, "zero_point_energy_eV": 2.181, "atoms_Å": "V 0.000 0.000 0.000; O 0.729 0.718 -1.171; N -0.505 1.248 1.256; H -0.508 2.242 1.080; H -0.526 1.051 2.246; N 1.142 -1.225 0.765; H 2.134 -1.248 0.583; H 0.821 -2.095 1.163; N -1.490 -0.862 -0.653; H -1.656 -1.017 -1.636; H -2.338 -0.970 -0.116"}}, {"species": "VO(NH2)3⁺", "spin": "doublet", "⟨S²⟩_in_ωB97M-V": 0.81, "starts_relaxed": {"by the learned potential": 32, "by DFT": 2}, "in_ωB97X-D3(BJ)": {"parts": [{"part": "V", "count": 1, "Hirshfeld_charge_e": 0.63, "Hirshfeld_spin": -0.23}, {"part": "O", "count": 1, "distances_Å": {"V–O": 1.532}, "Hirshfeld_charge_e": -0.22, "Hirshfeld_spin": 0.02}, {"part": "NH2", "count": 2, "distances_Å": {"V–N": 1.813}, "Hirshfeld_charge_e": 0.12, "Hirshfeld_spin": 0.21}, {"part": "NH2", "count": 1, "distances_Å": {"V–N": 1.988}, "Hirshfeld_charge_e": 0.35, "Hirshfeld_spin": 0.81}], "angles_degrees": {"N–V–N": [105, 106, 118], "N–V–O": [106, 111]}, "zero_point_energy_eV": 2.178, "atoms_Å": "V 0.000 0.000 0.000; O 0.681 0.691 -1.185; N -0.619 1.216 1.194; H -0.574 2.221 1.051; H -0.976 1.006 2.122; N 1.017 -1.357 0.633; H 1.893 -1.652 0.211; H 0.847 -1.871 1.493; N -1.637 -0.856 -0.734; H -1.913 -0.786 -1.715; H -2.319 -1.413 -0.218"}}, {"species": "VO(NH2)3⁻", "spin": "doublet", "⟨S²⟩_in_ωB97M-V": 0.76, "starts_relaxed": {"by the learned potential": 32, "by DFT": 3}, "in_ωB97X-D3(BJ)": {"parts": [{"part": "V", "count": 1, "Hirshfeld_charge_e": 0.34, "Hirshfeld_spin": 0.96}, {"part": "O", "count": 1, "distances_Å": {"V–O": 1.608}, "Hirshfeld_charge_e": -0.48, "Hirshfeld_spin": -0.04}, {"part": "NH2", "count": 1, "distances_Å": {"V–N": 1.932}, "Hirshfeld_charge_e": -0.26, "Hirshfeld_spin": 0.01}, {"part": "NH2", "count": 2, "distances_Å": {"V–N": 1.952}, "Hirshfeld_charge_e": -0.3, "Hirshfeld_spin": 0.03}], "angles_degrees": {"N–V–N": [95, 107, 114], "N–V–O": [112, 113, 114]}, "zero_point_energy_eV": 2.087, "atoms_Å": "V 0.000 0.000 0.000; O 0.613 0.724 -1.298; N -0.445 1.223 1.428; H -0.310 2.222 1.380; H -0.977 0.987 2.253; N 1.040 -1.548 0.577; H 2.036 -1.595 0.405; H 0.653 -2.477 0.467; N -1.610 -1.033 -0.412; H -1.479 -1.887 -0.943; H -2.388 -0.536 -0.833"}}], "notes_on_the_results": {"doubts": ["ωB97M-V is 0.90 eV from CCSD(T) for e⁻ + VO(NH2)3 → V(NH2)3 + O⁻ (and over 0.35 eV for the adiabatic electron affinity, the vertical electron affinity, the anion's vertical detachment energy and 8 more thresholds), so the main value is unsure.", "CCSD(T) is unsure, since its triples move it by 1.72 eV for e⁻ + VO(NH2)3 → V(NH2)3⁻ + O (and over 0.6 eV for the adiabatic electron affinity, the vertical electron affinity, the anion's vertical detachment energy and 8 more thresholds).", "In the reference determinant of CCSD(T), VO(NH2)3⁺ is a mixture of spins (⟨S²⟩ is 0.92, against 0.75 for a pure doublet), which makes CCSD(T) and B2GP-PLYP-D3(BJ) less sure.", "In the reference determinant of CCSD(T), VO(NH2)3⁺ at the neutral's structure is a mixture of spins (⟨S²⟩ is 1.05, against 0.75 for a pure doublet), which makes CCSD(T) and B2GP-PLYP-D3(BJ) less sure."]}, "run_times": ["ωB97X-D3(BJ) relaxations of a neutral species, with its vibrations, and its single points in four functionals and with spin–orbit coupling, and its ions at that structure, its Hartree–Fock orbitals and its dipole in small fields, in PySCF, 5 runs (1 to 11 atoms): 36 to 1,613 s each on 4 vCPUs (AMD EPYC).", "CCSD(T) in a quadruple-zeta basis, in PySCF, 17 runs (8 to 11 atoms): 79 to 2,225 s each on 16 vCPUs (AMD EPYC, Intel Xeon).", "search over the ions' shapes, conformers and spins, with the learned potential OrbMol-v2, 4 runs (3 to 11 atoms): 16 to 69 s each on 4 vCPUs (AMD EPYC).", "ωB97X-D3(BJ) relaxations of a cation, with its vibrations, and its single points in four functionals and with spin–orbit coupling, in PySCF, 5 runs (1 to 11 atoms): 7 to 1,005 s each on 4 vCPUs (AMD EPYC).", "ωB97X-D3(BJ) relaxations of an anion, with its vibrations, and its single points in four functionals and with spin–orbit coupling, in PySCF, 5 runs (1 to 11 atoms): 10 to 1,679 s each on 4 vCPUs (AMD EPYC).", "CCSD(T) in a quadruple-zeta basis, in PySCF, 6 runs (1 to 3 atoms): 5 to 10 s each on 4 vCPUs (AMD EPYC)."]}